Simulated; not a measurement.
{"subject": "Segregation of C to the coincidence interface of Cu(111) with Ru(0001)", "series": ["Guests at the coincidence interface of Cu(111) with Ru(0001), in which the guest changes", "C at the interfaces of Cu (fcc), in which the other material or the faces that meet changes"], "method": "Plane-wave PAW r²SCAN, at a cutoff of 450 eV, with no spin–orbit coupling, zero-point energy or entropy. The periodic cell has 139 sites and one guest for every 0.72 nm² of the interface, 9.1 Å from its images. Its size is fixed, and its second interface, whose atoms are held, is 14.7 Å away across the Cu. The learned potential PET-MAD proposed forms at the interface from 68 starts. r²SCAN relaxed 6 of those forms, mostly the likeliest to be lowest. The perfect crystal, in a cell of 108 sites, was searched likewise. The starts had the guest both on sites and in holes, and an atom that it replaces goes to the perfect crystal. A guest beside a vacancy wasn't tried, and a large one may lie lower there. Nor was it tried on the sites of the Ru or inside that, where it may lie lower. Relaxations ran to 0.015 eV/Å, looser than the program's default, on 6 k-points with a Gaussian smearing of 0.25 eV. Each energy is a single point on 35 k-points, at a smearing of 0.15 eV, with a search for lower electronic states, extrapolated to no smearing. In those the program solves a few k-points and interpolates to the rest, which isn't its default, and the search's trials take a coarser mesh. The other cells' meshes are about as dense. The other methods are such single points on r²SCAN's lowest structures, scaled to their own volume of Cu: PBEsol (390 eV, lengths × 0.9964) and RPBE (390 eV, lengths × 1.0269). Neighbours are an element's atoms up to 1.25 times as far as its nearest. A segregation energy is a form's energy less that of the guest's lowest form in the perfect crystal, so a negative one means that the interface binds it. Whether the guest would dissolve or precipitate isn't tested.", "known_errors": "In our tests on 6 cases at interfaces, twice the area moved the lowest segregation energy by 0.04 eV on average (8% of the mean size, and at most 0.11 eV), and the change in the work of separation by 0.07 eV on average (8% of the mean size, and at most 0.18 eV). Harder searches on other potentials found a form over 0.05 eV lower, in the bulk or at the interface, in none of 20 random cases, and on the faces in 4 of 20. None of those tests had a compound wire or SiO2. ", "lab_check": "Too few measurements could be compared to pass or fail our segregation energies at interfaces. Against the only one, a loosely measured enthalpy at Al's interface with Al₂O₃, r²SCAN bound the guest too weakly, by 57% of the measured size.", "clean_interface": {"method": "r²SCAN", "surface_cells_of_wire_and_partner": [13, 12], "angle_between_their_shortest_lattice_vectors_deg": 16.1, "wire_strain_percent": 0, "partner_principal_strains_percent": [-2.7, -2.7], "wire_thickness_A": 14.7, "partner_thickness_A": 8.7, "wire_atoms_in_a_full_layer": 13, "wire_atoms_added_at_the_interface": 0, "wires_outer_layers": [{"atoms": 13, "spacing_from_the_partners_first_layer_A": 2.29}], "pairs_across_the_interface": {"Cu-Ru": {"shortest_A": 2.47, "within_3.34_A": {"pairs_per_nm2": 58.4, "mean_A": 2.85}}}, "work_of_separation_J_m2": 3.27, "work_of_parting_one_layer_within_the_wire_J_m2": 3.22, "found_by": "learned potentials' searches over translations and the number of the wire's atoms, with the lowest forms relaxed in r²SCAN. The orientation and termination were chosen, and the interface was kept sharp."}, "in_the_perfect_crystal": [{"form": "interstitial", "r²SCAN": {"nearest_site_of_the_clean_cell_A": 1.79, "guest_to_neighbours_A": {"Cu": [1.9, 1.9, 1.91, 1.91, 1.91, 1.91]}, "guest_Voronoi_volume_A3": 6.9, "largest_move_of_the_host_A": 0.12, "guest_Bader_charge_e": -1.01}}, {"form": "off its site, with one Cu site left empty 1.6 Å away", "r²SCAN": {"site_without_the_guest": {"neighbours": "12 Cu at a mean 2.53 Å", "Voronoi_volume_A3": 11.4}, "guest_off_that_site_A": 1.55, "guest_to_neighbours_A": {"Cu": [1.89, 1.89, 1.89, 1.89, 2.04]}, "guest_Voronoi_volume_A3": 9.7, "largest_move_of_the_host_A": 0.09, "guest_Bader_charge_e": -0.89, "above_the_lowest_eV": 1.0}}], "at_the_interface": [{"form": "interstitial, on the plane", "such_places_per_nm2": 4.17, "r²SCAN": {"nearest_site_of_the_clean_cell_A": 1.59, "guest_to_neighbours_A": {"Ru": [1.96, 1.99, 1.99], "Cu": [1.96, 2.01, 2.05]}, "guest_Voronoi_volume_A3": 8.3, "largest_move_of_the_host_A": 0.45, "guest_Bader_charge_e": -0.88, "segregation_energy_eV": -2.0}}, {"form": "interstitial, on the plane", "such_places_per_nm2": 4.17, "r²SCAN": {"nearest_site_of_the_clean_cell_A": 1.62, "guest_to_neighbours_A": {"Cu": [1.92, 1.95, 2.07], "Ru": [1.94, 1.95, 2.0]}, "guest_Voronoi_volume_A3": 7.7, "largest_move_of_the_host_A": 0.31, "guest_Bader_charge_e": -0.9, "segregation_energy_eV": -1.65}}, {"form": "interstitial, 0.1 Å from the plane", "such_places_per_nm2": 1.39, "r²SCAN": {"nearest_site_of_the_clean_cell_A": 1.81, "guest_to_neighbours_A": {"Cu": [1.96, 1.96, 1.96], "Ru": [2.0, 2.01, 2.01]}, "guest_Voronoi_volume_A3": 8.2, "largest_move_of_the_host_A": 0.17, "guest_Bader_charge_e": -0.89, "segregation_energy_eV": -1.62}}, {"form": "interstitial, on the plane", "such_places_per_nm2": 4.17, "r²SCAN": {"nearest_site_of_the_clean_cell_A": 1.61, "guest_to_neighbours_A": {"Cu": [1.92, 1.92, 2.08], "Ru": [1.96, 2.0, 2.06]}, "guest_Voronoi_volume_A3": 8.2, "largest_move_of_the_host_A": 0.54, "guest_Bader_charge_e": -0.89, "segregation_energy_eV": -1.36}}, {"form": "interstitial, on the plane", "such_places_per_nm2": 1.39, "r²SCAN": {"nearest_site_of_the_clean_cell_A": 1.77, "guest_to_neighbours_A": {"Cu": [1.94, 1.94, 1.94], "Ru": [1.99, 1.99, 2.0]}, "guest_Voronoi_volume_A3": 7.7, "largest_move_of_the_host_A": 0.18, "guest_Bader_charge_e": -0.92, "segregation_energy_eV": -1.27}}, {"form": "off its site, on the plane, with one Cu site left empty 1.9 Å away", "such_places_per_nm2": 4.17, "r²SCAN": {"site_without_the_guest": {"neighbours": "9 Cu at a mean 2.53 Å and 3 Ru at a mean 2.80 Å", "Voronoi_volume_A3": 12.2}, "guest_off_that_site_A": 1.89, "guest_to_neighbours_A": {"Cu": [1.95, 1.98], "Ru": [1.95, 1.96, 1.99]}, "guest_Voronoi_volume_A3": 10.3, "largest_move_of_the_host_A": 0.48, "guest_Bader_charge_e": -0.81, "segregation_energy_eV": -1.22}}], "lowest_form": {"segregation_energy_eV": {"r²SCAN": -2.0, "PBEsol": -1.99, "RPBE": -2.04}, "agreement": "The methods agree on the sign. In r²SCAN, PBEsol and RPBE the interface binds the guest. They span 0.05 eV, or 2% of the largest."}, "cohesion": {"method": "The cell is parted between its two materials by 13 Å of vacuum, with a dipole correction, and relaxed. The change in the work of separation is the guest's energy on the faces less that in its lowest form at the interface (Rice and Wang's measure), so a positive one strengthens it and a negative one embrittles it. This is ideal brittle parting, with no plasticity, and it matters only as far as the guest gathers there. r²SCAN relaxed 3 of the potential's forms on the faces. The two materials stay joined at the cell's second interface.", "lab_check": "This sort missed its lab check, of the sign of a guest's effect on adhesion. With the guest in the lowest form that counted on either face, r²SCAN (in some cases r²SCAN+rVV10) had the right sign in 12 of 13 cases where it lowers a measured adhesion, and in 6 of 11 where it raises one (3 of 11 before we found values on oxides' faces unsound, and stopped counting them). With the guest kept on the wire's face those were 9 of 13 and 9 of 11. Most of the measurements are loose, and a bare face can be far more reactive than a real one.", "doubts": ["Some of these results are doubtful; see the notes after them."], "with_the_guest_on_the_face_of_the_wire": {"form": "added, 0.7 Å beneath the outermost plane of the face of Cu", "r²SCAN": {"guest_to_neighbours_A": {"Cu": [1.87, 1.87, 1.87, 1.98, 1.98, 1.99]}, "guest_Voronoi_volume_A3": 7.2, "largest_move_of_the_host_A": 0.26, "guest_Bader_charge_e": -1.01, "change_in_work_function_eV": 0.03, "segregation_energy_eV": -0.3}, "change_in_work_of_separation_eV_per_guest": {"r²SCAN": 1.71, "PBEsol": 1.69, "RPBE": 1.82}, "at_this_coverage": {"r²SCAN": {"J_m2": 0.38, "percent_of_the_clean_work": 11.6}}, "agreement": "The methods agree on the sign. In r²SCAN, PBEsol and RPBE it raises the work of this parting, which isn't the easiest. They span 0.13 eV, or 7% of the largest."}, "with_the_guest_on_the_face_of_the_other_material": {"form": "added, 1.1 Å beyond the outermost plane of the face of Ru", "r²SCAN": {"guest_to_neighbours_A": {"Ru": [1.91, 1.91, 1.91]}, "largest_move_of_the_host_A": 0.12, "guest_Bader_charge_e": -0.65, "change_in_work_function_eV": 0.15, "segregation_energy_eV": -2.34}, "change_in_work_of_separation_eV_per_guest": {"r²SCAN": -0.34, "PBEsol": -0.25, "RPBE": -0.33}, "at_this_coverage": {"r²SCAN": {"J_m2": -0.08, "percent_of_the_clean_work": -2.3}}, "agreement": "The methods agree on the sign. In r²SCAN, PBEsol and RPBE it lowers the work of separation of the interface. They span 0.09 eV, or 26% of the largest."}, "notes_on_the_results": {"doubts": ["The clean Cu parts more easily within itself, so this isn't where the joint would break, and its own atoms may also gain by staying on the other face."]}}, "structure": {"about": "The lowest form at the interface, relaxed in r²SCAN, in Å, from the guest outwards. The interface is normal to z.", "cell": [[8.849, 2.189, 0.0], [-6.32, 6.568, 0.0], [0.0, 0.0, 23.36]], "atoms": "C 0.00 0.00 0.00; Ru -1.07 1.12 1.20; Cu 0.06 -1.41 -1.36; Ru 1.58 0.31 1.16; Ru -0.44 -1.57 1.14; Cu 1.21 0.96 -1.28; Cu -1.39 0.78 -1.29; Cu 2.56 -1.27 -1.10; Cu -2.51 -1.48 -1.16; Cu -0.14 3.06 -1.11; Ru 0.92 2.90 1.19; Ru -2.98 -0.75 1.20; Ru 0.03 -0.05 3.32; Ru 2.15 -2.29 1.19; Cu 1.24 -0.56 -3.29; Cu -1.32 -0.62 -3.30; Cu -0.08 1.61 -3.27; Cu 1.29 -3.54 -1.08; Cu -1.21 -3.56 -1.10; Cu 3.76 0.85 -1.08; Cu 2.47 3.06 -1.07; Cu -3.85 0.74 -1.09; Cu -2.62 2.99 -1.08; Ru -1.63 3.62 1.19; Ru -3.55 1.81 1.19; Ru -2.50 0.68 3.29; Ru 3.41 2.15 1.17; Ru 1.92 1.77 3.29; Ru -0.60 2.52 3.31; Ru 4.02 -0.42 1.19; Ru -1.88 -1.87 3.28; Ru 0.66 -2.59 3.28; Ru 2.56 -0.79 3.31; Cu -0.05 -2.84 -3.26; Cu 2.51 1.62 -3.21; Cu -2.63 1.61 -3.21; Cu 2.45 -2.75 -3.16; Cu 3.76 -0.57 -3.17; Cu -2.57 -2.83 -3.20; Cu -3.82 -0.60 -3.18; Cu 1.20 3.75 -3.17; Cu -0.08 0.17 -5.31; Cu 5.03 -1.37 -1.05; Ru -3.13 3.24 3.32; Ru 1.29 4.33 3.32; Ru -1.03 1.04 5.45; Ru 4.45 1.04 3.32; Ru -0.40 -1.51 5.44; Ru 1.51 0.31 5.47; Cu 1.18 -2.02 -5.28; Cu -1.35 -2.04 -5.30; Cu 2.47 0.18 -5.28; Cu -2.61 0.18 -5.28; Cu 1.19 2.35 -5.28; Cu -1.36 2.36 -5.27; Ru -5.03 1.41 3.30; Cu -5.11 1.59 -3.16; Ru -2.91 -0.78 5.46; Ru 0.88 2.86 5.48; Ru 5.08 -1.51 3.32; Ru 2.13 -2.24 5.49; Cu 4.96 -2.78 -3.17; Ru -6.11 2.49 1.17; Cu 3.70 -2.01 -5.23; Ru 6.54 -1.13 1.18; Ru -3.55 1.77 5.45; Ru -1.66 3.59 5.47; Ru 3.41 2.14 5.46; Ru 4.04 -0.42 5.47; Cu -3.89 2.38 -5.24; Cu 4.99 0.17 -5.25; Cu -5.11 0.18 -5.25; Cu -0.11 -1.27 -7.34; Cu 1.17 0.93 -7.34; Cu -1.37 0.94 -7.34; Ru 0.03 -0.03 7.57; Cu 2.42 -1.26 -7.32; Cu -2.63 -1.25 -7.33; Cu -0.10 3.11 -7.32; Ru -0.62 2.47 7.57; Ru -2.52 0.66 7.57; Ru -1.84 -1.90 7.57; Ru 0.66 -2.58 7.57; Ru 2.59 -0.75 7.56; Ru 1.95 1.78 7.58; Cu 1.15 -3.45 -7.32; Cu -1.38 -3.47 -7.33; Cu 3.70 0.94 -7.32; Cu 2.43 3.11 -7.34; Cu -3.90 0.95 -7.32; Cu -2.64 3.13 -7.31; Cu 6.24 -2.05 -5.25; Ru -6.08 2.51 5.45; Ru 6.57 -1.15 5.46; Cu -6.41 2.33 -5.27; Ru 1.30 4.29 7.58; Ru -4.35 -1.17 7.57; Ru -3.17 3.22 7.56; Cu 4.95 -1.26 -7.30; Ru -5.05 1.41 7.58; Ru 5.12 -1.56 7.56; Cu 1.14 -0.51 -9.38; Cu -1.39 -0.49 -9.39; Cu -0.11 1.68 -9.39; Cu -0.15 -2.70 -9.39; Cu 2.41 1.69 -9.40; Cu -2.65 1.70 -9.38; Cu -0.19 -1.23 9.82; Cu 1.04 0.98 9.84; Cu -1.37 1.06 9.82; Cu 2.39 -2.69 -9.36; Cu 3.67 -0.49 -9.35; Cu -2.67 -2.68 -9.37; Cu -3.92 -0.47 -9.38; Cu 1.13 3.87 -9.39; Cu -2.76 -1.10 9.82; Cu 2.30 -1.28 9.96; Cu -0.11 3.34 9.86; Cu -1.46 -3.28 9.84; Cu 3.48 1.03 9.86; Cu 1.16 -3.46 9.86; Cu 2.35 3.22 9.80; Cu -3.90 1.02 9.84; Cu -2.57 3.24 9.96; Cu -5.19 1.70 -9.39; Cu 4.93 -2.69 -9.35; Cu 4.80 -1.04 9.96; Cu -0.15 0.24 -11.46; Cu 1.08 -1.96 -11.42; Cu 2.36 0.25 -11.43; Cu -1.45 -1.91 -11.45; Cu -1.37 2.45 -11.42; Cu -2.66 0.29 -11.46; Cu 1.13 2.44 -11.47; Cu 3.64 -1.92 -11.37; Cu -3.93 2.46 -11.43; Cu 4.89 0.32 -11.41; Cu -5.20 0.29 -11.47; Cu 6.16 -1.90 -11.42; Cu -6.50 2.45 -11.47"}, "run_times": ["relaxations with the learned potential PET-MAD, which propose the guest's sites, 3 runs (108 to 139 atoms): 87 to 486 s each on 16 vCPUs (AMD EPYC, Intel Xeon).", "r²SCAN relaxation, 14 runs (108 to 140 atoms): 95 to 635 s each on 8 vCPUs (AMD EPYC, Intel Xeon).", "r²SCAN single point, with a search for lower electronic states, in the DFT code, 8 runs (108 to 140 atoms): 354 to 2,353 s each on 16 vCPUs (AMD EPYC, Intel Xeon).", "r²SCAN single point, with a search for lower electronic states, in the DFT code, 2 runs (109 to 139 atoms): 40 to 81 s each on one H100.", "r²SCAN single point, with a search for lower electronic states, in the DFT code, 3 runs (108 to 140 atoms): 35 to 95 s each on one H200.", "PBEsol stresses of the perfect crystal, for its lattice, in the DFT code (1 atoms): 4 s on 16 vCPUs (AMD EPYC).", "PBEsol single point, with a search for lower electronic states, in the DFT code, 2 runs (108 to 109 atoms): 428 to 594 s each on 8 vCPUs (AMD EPYC).", "RPBE stresses of the perfect crystal, for its lattice, in the DFT code (1 atoms): 5 s on 16 vCPUs (AMD EPYC).", "RPBE single point, with a search for lower electronic states, in the DFT code, 2 runs (108 to 109 atoms): 426 to 596 s each on 8 vCPUs (AMD EPYC).", "PBEsol single point, with a search for lower electronic states, in the DFT code, 5 runs (139 to 140 atoms): 31 to 44 s each on one H200.", "RPBE single point, with a search for lower electronic states, in the DFT code, 5 runs (139 to 140 atoms): 28 to 52 s each on one H200.", "r²SCAN relaxation, 4 runs (139 to 140 atoms): 15 to 21 s each on one H200."]}